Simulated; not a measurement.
{"formula": "C2H8AuClN4S2", "space_group": "C2/c", "property": "relaxed structure and formation energy", "method": {"name": "r²SCAN+rVV10", "program": "dft", "known_error": "On molecular and organic crystals with hydrogen in our tests, none with a Hubbard U, it put 14 formation energies 0.1 eV per atom below their measured enthalpies, and made volumes 5% too small, on average. Its competing phases and elements may have used any of our builds. Put on one zero, their energies agreed within 0.13 meV per atom in nine of ten, but about one magnetic run in fifty ended in another state."}, "notes": ["The values with spin–orbit coupling rest on a further run, with no atom moved. All the others leave it out.", "The hull is built from a list of measured and predicted phases of these elements, in the same method. Most of those were relaxed by a learned potential and then loosely by DFT, which in a few left the potential's cell as it was.", "In our tests the cohesive energies of 22 transition metals missed by 0.4 eV per atom on average, and a compound carries its elements' errors in proportion.", "The formation energy leaves out zero-point energy, which matters with so much hydrogen, and in our tests those of compounds rich in N–H bonds lay 0.06 to 0.19 eV per atom below their measured enthalpies.", "The cohesive energy is relative to free atoms, and not to free molecules.", "An organic compound can lie far above the hull and still keep, since its bonds change only over high barriers.", "The groups are judged by their atoms' distances, and leave out bonds to metals.", "A label such as N1 counts that element's sites, in the structure's order.", "The formation energy is relative to fcc Au, graphite, N₂ molecules, H₂ molecules, orthorhombic S₈ and Cl₂ molecules.", "Our list of phases has no other structure of this formula, so none was compared.", "In a crystal of molecules, the gap in r²SCAN+rVV10 was typically 35 to 45% narrower than by G₀W₀ in our tests.", "With spin–orbit coupling a gap in r²SCAN+rVV10 is usually too narrow, so it needn't be nearer the real one than the gap without."], "caution": "Some of these results are doubtful; see the notes after them.", "values": {"formation_energy_eV_per_atom": -0.318, "energy_above_hull_meV_per_atom": 54, "cohesive_energy_eV_per_atom": 3.91, "band_gap_eV": 3.26, "gap_is_direct": true, "least_direct_gap_eV": 3.26, "density_g_per_cm3": 2.96, "volume_Å3_per_atom": 12.0, "magnetic_order": "none", "formation_energy_with_spin_orbit_eV_per_atom": -0.316, "band_gap_with_spin_orbit_eV": 3.05, "least_direct_gap_with_spin_orbit_eV": 3.05, "covalent_groups_of_non_metals_per_formula_unit": {"CH4N2S": 2}, "dimensions_of_bonding": 0, "is_polar": false, "nearest_neighbours_Å": {"N–H": 1.01, "C–N": 1.33, "C–S": 1.72, "H–Cl": 2.24, "Au–S": 2.29}, "neighbours": {"Au": "2 S at 2.29 Å (180° apart)", "C": "2 N at 1.33 Å (119° apart) and 1 S at 1.72 Å", "N1 and N2": "2 H at 1.01 to 1.02 Å (119 to 120° apart) and 1 C at 1.33 Å", "H1": "1 N at 1.02 Å, facing 1 Cl at 2.24 Å (N–H···Cl 155°)", "H2 and H4": "1 N at 1.01 Å, facing 1 Cl at 2.51 to 2.58 Å (N–H···Cl 138 to 154°)", "H3": "1 N at 1.01 Å, facing 1 Cl at 2.88 Å (N–H···Cl 127°)", "S": "1 C at 1.72 Å and 1 Au at 2.29 Å (C–S–Au 105°)", "Cl": "2 H at 2.24 Å (132° apart)"}, "shortest_distances_of_other_pairs_Å": {"Au–Au": 3.29}, "lowest_mixture_of_other_formulas": [{"formula": "C3H6N6", "space_group": "P2_1/c", "share_of_atoms": 0.333, "formation_energy_eV_per_atom": -0.23}, {"formula": "NH4Cl", "space_group": "P-43m", "share_of_atoms": 0.333, "formation_energy_eV_per_atom": -0.706, "structure_is_from": "the Materials Project"}, {"formula": "(NH4)2S5", "space_group": "P2_1/c", "share_of_atoms": 0.167, "formation_energy_eV_per_atom": -0.3, "structure_is_from": "the Materials Project"}, {"formula": "AuS", "space_group": "C2/m", "share_of_atoms": 0.111, "formation_energy_eV_per_atom": -0.089, "structure_is_from": "our own calculations"}, {"formula": "C", "share_of_atoms": 0.044}, {"formula": "N2", "space_group": "P4_2/mnm", "share_of_atoms": 0.011, "formation_energy_eV_per_atom": -0.047, "structure_is_from": "the Materials Project"}], "energy_above_that_mixture_meV_per_atom": 54}, "measured": ["Measured at an unlisted temperature: a = 8.399 Å, b = 15.510 Å, c = 7.158 Å and β = 104.26° (Piro et al., Acta Crystallographica C, 2002; COD 2012617). The relaxed volume is 4.4% smaller. In the measured cell, the relaxed fractional coordinates put every atom but H within 0.09 Å of its measured place, and every H within 0.21 Å. A measured place of H is often rough, above all where it was found with X-rays, which hardly see H and put it too near the atom that it is bonded to.", "Measured: volume 12.55 Å³/atom (293 K, diffraction)."], "structure": {"cell": {"a": 8.445, "b": 15.812, "c": 6.573, "beta": 100.18}, "sites": [["Au", "4a", 0, 0, 0], ["C", "8f", 0.2518, 0.3618, 0.2778], ["N", "8f", 0.1766, 0.4304, 0.1943], ["N", "8f", 0.2059, 0.2867, 0.1987], ["H", "8f", 0.0984, 0.4248, 0.0575], ["H", "8f", 0.1138, 0.2817, 0.0772], ["H", "8f", 0.2071, 0.4883, 0.2525], ["H", "8f", 0.229, 0.2656, 0.7524], ["S", "8f", 0.0969, 0.1355, 0.5085], ["Cl", "4e", 0, 0.6331, 0.25]], "relaxed_in": "r²SCAN+rVV10", "before_relaxation": {"source": "a measured one from the Crystallography Open Database", "space_group": "C2/c", "cell": {"a": 8.399, "b": 15.51, "c": 7.158, "beta": 104.26}, "sites": [["Au", "4a", 0, 0, 0], ["C", "8f", 0.2473, 0.3605, 0.2681], ["N", "8f", 0.1738, 0.4293, 0.1818], ["N", "8f", 0.2064, 0.2856, 0.1915], ["H", "8f", 0.0994, 0.4244, 0.0757], ["H", "8f", 0.1318, 0.2815, 0.0853], ["H", "8f", 0.1999, 0.4794, 0.2313], ["H", "8f", 0.2463, 0.2601, 0.7532], ["S", "8f", 0.1061, 0.1357, 0.517], ["Cl", "4e", 0, 0.6275, 0.25]]}}, "notes_on_the_results": {"notes": ["DFT reaches this structure both by itself and after a learned potential has taken the relaxation's first steps. No distortion of lower symmetry was looked for, except any that an order of spins or orbitals brings, so the crystal may be unstable against one.", "Its cell's c ends 8% shorter than in the measured structure from which it began. The calculation leaves out thermal and zero-point expansion.", "The strongest bonds, judged by their lengths, form separate AuC₂N₄H₈S₂ groups and single Cl atoms, and the shortest contact between those is H–Cl at 2.24 Å. Between atoms other than H it is N–N at 3.07 Å.", "The relaxed crystal is itself among the listed phases, one from the Materials Project, and the Materials Project or the COD lists a sample in its space group.", "No moments survive from a start with parallel spins.", "The band gap is direct, at Γ. The conduction bands are as low at the zone-boundary point k = (0, 1, 0), to within 0.01 eV. Here k is in the reciprocal axes of the conventional cell."]}, "run_times": {"relaxation_and_ground_state": ["The learned potential PET-MAD, first guess at the structure, which DFT may not use (36 atoms): 17 s on 4 vCPUs (Intel Xeon).", "r²SCAN+rVV10 single point, 2 runs (36 atoms, 24 k-points, spin-polarised): 10 to 11 s each on 16 vCPUs (AMD EPYC).", "r²SCAN+rVV10 single point (36 atoms, 16 k-points): 14 s on 4 vCPUs (AMD EPYC).", "r²SCAN+rVV10 relaxation, 5 runs (36 atoms): from 7 s (24 k-points, 2 steps) to 21 s (24 k-points, 12 steps) on 16 vCPUs (AMD EPYC), summing to 77 s.", "r²SCAN+rVV10 single point with band energies, 2 runs (36 atoms, 24 k-points): 7 s (bands at 26 k-points) and 14 s (bands at 80 k-points) on 16 vCPUs (AMD EPYC).", "r²SCAN+rVV10+SOC single point with band energies, 2 runs (36 atoms, 16 k-points): 13 s (bands at 9 k-points) and 22 s (with a search for the band edges over many further k-points) on 16 vCPUs (AMD EPYC).", "Together these used 43 vCPU-minutes."]}}